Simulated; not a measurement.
{"formula": "Cu2(NO3)4·5H2O", "space_group": "C2/c", "property": "electric field gradients and quadrupole couplings", "method": {"name": "r²SCAN+U+rVV10 (U = 3 eV on Cu)", "program": "dft", "known_error": "In our tests on 74 crystals, none a known magnet or with a U, 83 quadrupole couplings lay typically 10% from the measured ones, but small ones can be far off, and in four salts with nearly degenerate d orbitals Fe's Mössbauer splittings were mostly 1.6 to 3 times too large."}, "notes": ["The gradients are for atoms at rest. Vzz is the tensor's principal value of largest size. A coupling is the size of eQVzz/h, for the isotope's tabulated quadrupole moment Q (Stone, IAEA, INDC(NDS)-0833, 2021). A site's number counts its element's sites in the structure's order.", "The gradients are those of the magnetic state, whose order, uneven filling of the orbitals or slight distortion can give a site a gradient or an asymmetry that the structure's symmetry forbids. Where it makes a site's atoms differ, the largest is given. An NQR line leaves out the hyperfine field of that order, which would split it.", "Our tests had no ²H, and no ¹⁴N in a molecule. Where water or a CH₃, NH₃ or NH₄ group turns, a measured coupling is an average, and can be far smaller.", "The remaining notes are on the crystal's structure and ground state.", "In our tests on ten oxides and oxychlorides of divalent Cu, the gap in r²SCAN with a U missed measured ones by 0.4 eV on average, and was from 1.0 too narrow to 0.4 too wide.", "r²SCAN+U+rVV10 can choose the wrong magnetic order, or give one to a crystal that really has none."], "caution": "Some of these results are doubtful; see the notes after them.", "values": {"sites": {"Cu": {"Vzz_1e21_V_per_m2": -16.7, "asymmetry": 0.09, "Vzz_axis": "at 87° to its shortest bond (to O)", "isotope": "63Cu", "quadrupole_coupling_size_MHz": 88.7, "highest_NQR_line_MHz": 44.4}, "N1": {"Vzz_1e21_V_per_m2": 0.98, "asymmetry": 0.22, "isotope": "14N", "quadrupole_coupling_size_MHz": 0.483, "highest_NQR_line_MHz": 0.388}, "N2": {"Vzz_1e21_V_per_m2": 0.64, "asymmetry": 0.65, "isotope": "14N", "quadrupole_coupling_size_MHz": 0.315, "highest_NQR_line_MHz": 0.287}, "H1": {"Vzz_1e21_V_per_m2": 2.79, "asymmetry": 0.12, "isotope": "2H", "quadrupole_coupling_size_MHz": 0.193, "highest_NQR_line_MHz": 0.151}, "H2": {"Vzz_1e21_V_per_m2": 3.4, "asymmetry": 0.1, "isotope": "2H", "quadrupole_coupling_size_MHz": 0.235, "highest_NQR_line_MHz": 0.182}, "H3": {"Vzz_1e21_V_per_m2": 3.81, "asymmetry": 0.11, "isotope": "2H", "quadrupole_coupling_size_MHz": 0.264, "highest_NQR_line_MHz": 0.205}, "H4": {"Vzz_1e21_V_per_m2": 3.41, "asymmetry": 0.1, "isotope": "2H", "quadrupole_coupling_size_MHz": 0.236, "highest_NQR_line_MHz": 0.183}, "H5": {"Vzz_1e21_V_per_m2": 3.4, "asymmetry": 0.1, "isotope": "2H", "quadrupole_coupling_size_MHz": 0.235, "highest_NQR_line_MHz": 0.182}, "O1": {"Vzz_1e21_V_per_m2": -13.5, "asymmetry": 0.79, "isotope": "17O", "quadrupole_coupling_size_MHz": 8.38, "highest_NQR_line_MHz": 2.3}, "O2": {"Vzz_1e21_V_per_m2": -11.3, "asymmetry": 0.71, "isotope": "17O", "quadrupole_coupling_size_MHz": 6.98, "highest_NQR_line_MHz": 1.94}, "O3": {"Vzz_1e21_V_per_m2": -20.9, "asymmetry": 0.94, "isotope": "17O", "quadrupole_coupling_size_MHz": 12.9, "highest_NQR_line_MHz": 3.45}, "O4": {"Vzz_1e21_V_per_m2": 21.8, "asymmetry": 0.17, "isotope": "17O", "quadrupole_coupling_size_MHz": 13.5, "highest_NQR_line_MHz": 4.03}, "O5": {"Vzz_1e21_V_per_m2": 21.0, "asymmetry": 0.77, "isotope": "17O", "quadrupole_coupling_size_MHz": 13.0, "highest_NQR_line_MHz": 3.58}, "O6": {"Vzz_1e21_V_per_m2": 21.0, "asymmetry": 0.93, "isotope": "17O", "quadrupole_coupling_size_MHz": 13.0, "highest_NQR_line_MHz": 3.47}, "O7": {"Vzz_1e21_V_per_m2": 21.4, "asymmetry": 0.39, "isotope": "17O", "quadrupole_coupling_size_MHz": 13.2, "highest_NQR_line_MHz": 3.86}, "O8": {"Vzz_1e21_V_per_m2": 20.9, "asymmetry": 0.75, "isotope": "17O", "quadrupole_coupling_size_MHz": 12.9, "highest_NQR_line_MHz": 3.56}, "O9": {"Vzz_1e21_V_per_m2": -12.5, "asymmetry": 0.72, "isotope": "17O", "quadrupole_coupling_size_MHz": 7.71, "highest_NQR_line_MHz": 2.14}}}, "structure": {"cell": {"a": 21.935, "b": 4.868, "c": 15.524, "beta": 133.57}, "sites": [["Cu", "8f", 0.124, 0.0168, 0.0107], ["N", "8f", 0.0964, 0.4242, 0.5871], ["N", "8f", 0.17, 0.0268, 0.3879], ["H", "8f", -0.0001, 0.2224, 0.823], ["H", "8f", 0.0309, 0.0608, 0.624], ["H", "8f", 0.0494, 0.4127, 0.2972], ["H", "8f", 0.2255, 0.3762, 0.8392], ["H", "8f", 0.2327, 0.3027, 0.3331], ["O", "4e", 0, 0.5305, 0.25], ["O", "8f", 0.006, 0.0471, 0.8614], ["O", "8f", 0.0755, 0.4354, 0.1283], ["O", "8f", 0.0883, 0.1594, 0.5845], ["O", "8f", 0.1255, 0.4826, 0.047], ["O", "8f", 0.1573, 0.2668, 0.3986], ["O", "8f", 0.1572, 0.1691, 0.9284], ["O", "8f", 0.1954, 0.0292, 0.839], ["O", "8f", 0.2423, 0.0204, 0.6589]], "relaxed_in": "r²SCAN+U+rVV10 (U = 3 eV on Cu)", "starting_structure": "a calculated one from the Materials Project"}, "ground_state": {"method": "r²SCAN+U+rVV10", "program": "dft", "energy_above_hull_meV_per_atom": 0, "magnetic_order": "antiferromagnetic", "kind_of_order_is_decided_in_this_method": false}, "notes_on_the_results": {"notes": ["Among the atoms of Cu, Vzz lies along 2 different directions.", "By Löwdin's projections, Cu's d orbitals hold 9.24 electrons, and dxy + dx²−y² − (dxz + dyz)/2 − dz² is −0.69, with z along the axis of Vzz. These counts move charge from anions to cations, so they compare only between sites with like neighbours, and to about 0.03 electron. A positive imbalance makes Vzz more positive, but uneven p orbitals, which aren't counted, often outweigh it.", "Where the asymmetry is near 1, Vzz's sign and axis say little.", "The remaining notes are on the crystal's structure and ground state.", "The magnetic order is undecided, since the lowest states are too close to rank with confidence.", "The electrons with a U may settle in several states, and this is the lowest that a search found in this cell."]}, "run_times": {"this_property": ["r²SCAN+U+rVV10 single point with electric field gradients (66 atoms, 81 k-points, spin-polarised): 3.9 min on 16 vCPUs (AMD EPYC).", "r²SCAN+U+rVV10 single point (66 atoms, 81 k-points, spin-polarised): 4.0 min on 16 vCPUs (AMD EPYC).", "Together these used 2.1 vCPU-hours."]}}